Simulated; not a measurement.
{"formula": "Y2Pd2Sn", "space_group": "C2/c", "property": "relaxed structure and formation energy", "method": {"name": "r²SCAN", "program": "dft", "known_error": "On alloys and other crystals with few anions or none in our tests, it missed measured formation enthalpies by 0.05 eV per atom and volumes by 1.5% on average. Its competing phases and elements may have used any of our builds. Put on one zero, their energies agreed within 0.13 meV per atom in nine of ten, but about one magnetic run in fifty ended in another state."}, "notes": ["A learned potential took the relaxation's first steps, and DFT finished it. No distortion of lower symmetry was looked for, except any that an order of spins or orbitals brings, so the crystal may be unstable against one.", "The values with spin–orbit coupling rest on a further run, with no atom moved. All the others leave it out.", "The hull is built from a list of measured and predicted phases of these elements, in the same method. Most of those were relaxed by a learned potential and then loosely by DFT, which in a few left the potential's cell as it was.", "In our tests the cohesive energies of 22 transition metals missed by 0.4 eV per atom on average, and a compound carries its elements' errors in proportion.", "The states at the Fermi level are averaged over about 0.1 eV.", "The formation energy is relative to hcp Y (ferromagnetic in r²SCAN, unlike the real metal; the moments lower that metal by about 40 meV per Y atom), fcc Pd (ferromagnetic in r²SCAN, unlike the real metal; the moments lower that metal by about 10 meV per Pd atom) and grey Sn.", "r²SCAN puts grey tin, the reference for Sn, about 0.1 eV per atom too far below white tin, the metal (against the real difference in Mehl et al., arXiv:2010.07168). So a metal's formation energy can be about 0.1 eV too high for each Sn atom, as our fit to measured intermetallics also finds, with a wide scatter. That changes its energy above the hull only where elemental Sn is a competing phase."], "structure": {"cell": {"a": 10.071, "b": 5.511, "c": 8.205, "beta": 106.09}, "sites": [["Y", "8f", 0.1521, 0.1606, 0.1509], ["Pd", "8f", 0.1325, 0.3637, 0.496], ["Sn", "4e", 0, 0.6951, 0.25]], "relaxed_in": "r²SCAN", "before_relaxation": {"source": "a calculated one from the Alexandria database", "space_group": "C2/c", "cell": {"a": 10.121, "b": 5.578, "c": 8.198, "beta": 105.95}, "sites": [["Y", "8f", 0.1528, 0.1572, 0.1513], ["Pd", "8f", 0.1322, 0.3651, 0.4944], ["Sn", "4e", 0, 0.697, 0.25]]}}, "values": {"formation_energy_eV_per_atom": -0.94, "energy_above_hull_meV_per_atom": 23, "cohesive_energy_eV_per_atom": 4.88, "band_gap_eV": 0.0, "states_at_fermi_level_per_eV_per_atom": 0.4, "unenhanced_sommerfeld_coefficient_mJ_per_K2_per_mol_of_atoms": 0.95, "density_g_per_cm3": 7.73, "volume_Å3_per_atom": 21.88, "magnetic_order": "none", "formation_energy_with_spin_orbit_eV_per_atom": -0.938, "band_gap_with_spin_orbit_eV": 0.0, "states_at_fermi_level_with_spin_orbit_per_eV_per_atom": 0.41, "dimensions_of_bonding": 3, "is_polar": false, "nearest_neighbours_Å": {"Pd–Pd": 2.66, "Pd–Sn": 2.77, "Y–Pd": 2.9}, "neighbours": {"Y": "6 Pd at 2.90 to 3.21 Å, 4 Sn at 3.21 to 3.52 Å and 5 Y at 3.51 to 3.85 Å", "Pd": "2 Pd at 2.66 and 3.08 Å, 2 Sn at 2.77 and 2.79 Å and 6 Y at 2.90 to 3.21 Å", "Sn": "4 Pd (2 at 2.77 and 2 at 2.79 Å) and 6 Y (2 at 3.21, 2 at 3.32 and 2 at 3.38 Å) [2 more Y at 3.52 Å]"}, "lowest_mixture_of_other_formulas": [{"formula": "YPdSn", "space_group": "Pnma", "share_of_atoms": 0.6, "formation_energy_eV_per_atom": -0.989, "structure_is_from": "the Materials Project"}, {"formula": "YPd", "space_group": "Cmcm", "share_of_atoms": 0.4, "formation_energy_eV_per_atom": -0.921, "structure_is_from": "the Materials Project"}], "energy_above_that_mixture_meV_per_atom": 22}, "notes_on_the_results": {"notes": ["The crystal lies 23 meV per atom above another structure of this formula, one built by analogy with a form of Ce₂Pd₂Sn, in space group P4/mbm. That structure has a formation energy of −0.963 eV per atom and 21.9 Å³ per atom, and is listed with 10 atoms in its primitive cell. On its own mesh of k-points, that structure's gap is zero in r²SCAN.", "No lower state came from starting with parallel spins."]}, "run_times": {"relaxation_and_ground_state": ["The learned potential PET-MAD, first guess at the structure, which DFT may not use (10 atoms): 14 s on 4 vCPUs (Intel Xeon).", "r²SCAN single point, 2 runs (10 atoms): 19 s (48 k-points, spin-polarised) and 26 s (192 k-points, light settings) on 4 vCPUs (Intel Xeon).", "r²SCAN single point, 3 runs (10 atoms): from 14 s (192 k-points, spin-polarised, light settings) to 15 s (405 k-points) on 16 vCPUs (Intel Xeon), summing to 44 s.", "r²SCAN relaxation (10 atoms, 192 k-points, 5 steps): 19 s on 16 vCPUs (Intel Xeon).", "r²SCAN single point with band energies (10 atoms, 200 k-points, bands at 297 k-points): 30 s on 16 vCPUs (Intel Xeon).", "r²SCAN single point with density of states (10 atoms, 98 k-points, 784-point k-mesh for the density of states): 24 s on 16 vCPUs (Intel Xeon).", "r²SCAN+SOC single point with density of states (10 atoms, 98 k-points, 784-point k-mesh for the density of states): 56 s on 16 vCPUs (Intel Xeon).", "Together these used 50 vCPU-minutes."]}}